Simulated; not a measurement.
{"formula": "Ca2AgZn3", "space_group": "Fmmm", "property": "electric field gradients and quadrupole couplings", "method": {"name": "r²SCAN", "program": "dft", "known_error": "In our tests on 74 crystals, 83 quadrupole couplings of various elements lay typically 10% from the measured ones, and within 25% four times in five, though small ones can be far off."}, "notes": ["The gradients are for atoms at rest. Vzz is the tensor's principal value of largest size. A coupling is the size of eQVzz/h, for the isotope's tabulated quadrupole moment Q (Stone, IAEA, INDC(NDS)-0833, 2021). A site's number counts its element's sites in the structure's order."], "caution": "Some of these results are doubtful; see the notes after them.", "values": {"sites": {"Ca1": {"Vzz_1e21_V_per_m2": -0.99, "asymmetry": 0.03, "isotope": "43Ca", "quadrupole_coupling_size_MHz": 0.978, "highest_NQR_line_MHz": 0.209}, "Ca2": {"Vzz_1e21_V_per_m2": -1.11, "asymmetry": 0.02, "isotope": "43Ca", "quadrupole_coupling_size_MHz": 1.1, "highest_NQR_line_MHz": 0.235}, "Ag": {"Vzz_1e21_V_per_m2": 8.8, "asymmetry": 0.08}, "Zn1": {"Vzz_1e21_V_per_m2": 7.71, "asymmetry": 0.28, "Vzz_axis": "along a", "isotope": "67Zn", "quadrupole_coupling_size_MHz": 22.7, "highest_NQR_line_MHz": 6.72}, "Zn2": {"Vzz_1e21_V_per_m2": 6.75, "asymmetry": 0.37, "Vzz_axis": "along a", "isotope": "67Zn", "quadrupole_coupling_size_MHz": 19.9, "highest_NQR_line_MHz": 5.83}}}, "structure": {"cell": {"a": 7.617, "b": 8.961, "c": 15.532}, "sites": [["Ca", "8f", 0.25, 0.25, 0.25], ["Ca", "8g", 0.2451, 0, 0], ["Ag", "8i", 0, 0, 0.167], ["Zn", "8i", 0, 0, 0.3366], ["Zn", "16m", 0, 0.245, 0.4182]], "relaxed_in": "r²SCAN", "starting_structure": "a calculated one from the Alexandria database"}, "ground_state": {"method": "r²SCAN", "program": "dft", "energy_above_hull_meV_per_atom": 28, "magnetic_order": "none"}, "notes_on_the_results": {"notes": ["At Ca1, Ca2 and Ag, a coarser mesh of k-points may change the gradient by up to a quarter, or by 0.04 × 10²¹ V/m² where it is small.", "The remaining notes are on the crystal's structure and ground state.", "Another structure of this formula, one from the Materials Project in space group Cm, lies 27 meV per atom below the crystal."]}, "run_times": {"this_property": ["r²SCAN single point with electric field gradients, 2 runs (12 atoms): 11 s (400 k-points) and 15 s (720 k-points) on 16 vCPUs (AMD EPYC)."]}}